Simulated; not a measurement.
{"formula": "Ba3RhPd", "space_group": "P2_1/m", "property": "magnetic ground state among collinear orders", "method": {"name": "r²SCAN", "program": "dft", "known_error": "On metals with no moment on V to Ni or in an f shell in our tests, it told rightly whether a magnet has a net moment or is an antiferromagnet in 4 of 7, gave moments to 7 of 18 that have no magnetic order, and made weak magnets' moments several times too large. Its competing phases and elements may have used any of our builds. Put on one zero, their energies agreed within 0.13 meV per atom in nine of ten, but about one magnetic run in fifty ended in another state."}, "notes": ["The moments are spins alone, and a site's is that within a sphere whose radius is about 0.4 of its atom's shortest bond.", "The polarisation is averaged over about 0.1 eV."], "caution": "Some of these results are doubtful; see the notes after them.", "structure": {"cell": {"a": 8.746, "b": 4.755, "c": 8.993, "beta": 113.35}, "sites": [["Ba", "2e", 0.0901, 0.25, 0.2273], ["Ba", "2e", 0.3052, 0.25, 0.9097], ["Ba", "2e", 0.6429, 0.25, 0.4142], ["Rh", "2e", 0.0326, 0.25, 0.5427], ["Pd", "2e", 0.6528, 0.25, 0.8264]], "relaxed_in": "r²SCAN", "starting_structure": "a calculated one from the Alexandria database"}, "values": {"magnetic_order": "ferromagnetic", "kind_of_order_is_decided_in_this_method": false, "net_moment_μB_per_formula_unit": 0.37, "magnetisation_T": 0.025, "site_moments_μB": {"Rh": 0.31}, "spin_polarisation_at_fermi_level_percent": 4, "list_of_orders": [{"order": "spins opposed in all of the Rh–Rh pairs at 8.75 Å and all at 8.79 Å", "energy_meV_per_magnetic_atom": -0.4}, {"order": "parallel spins", "energy_meV_per_magnetic_atom": 0}, {"order": "spins opposed in all of the Rh–Rh pairs at 8.75 Å and none at 8.79 Å", "energy_meV_per_magnetic_atom": 0.4}, {"order": "spins opposed in none of the Rh–Rh pairs at 8.75 Å and all at 8.79 Å", "energy_meV_per_magnetic_atom": 2.6}]}, "ground_state": {"method": "r²SCAN", "program": "dft", "energy_above_hull_meV_per_atom": 50}, "notes_on_the_results": {"notes": ["By their coarse meshes of k-points, the list's energies can be several meV off.", "The magnetic order is undecided, since the lowest states are too close to rank with confidence. One of them has opposed spins and no net moment, and the values are for another. DFT often gives a metal weak moments that the real one lacks, so this one's may not be real.", "This is the lowest state found from 11 collinear starts. The list's distances and energies, per Rh, are from rougher runs with fewer k-points, on the structure relaxed from parallel spins. With the full k-points, and relaxed only where that promised a gain, the best other state (spins opposed in all of the pairs at 8.75 Å and none at 8.79 Å) lies 0.2 meV per Rh higher. The list leaves out the state without moments, which lies at +23.", "The ground state leaves out spin–orbit coupling, which is strong on Rh, and can change or remove the moments, and with them the order and any gap."]}}